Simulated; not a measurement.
{"series": "Mg on B in cubic BN", "what_changes": "the dopant's concentration, and with it the shape of its ordered array", "about": "These values are gathered from the members' own records, and the series may have further members that aren't given here. A pair of members is compared in the methods that have both. The methods disagree on it if two put it in opposite orders, each by more than any stated margin, and it's otherwise too close to tell if one is within that margin. Signs are counted likewise. A percentage is null where the mean size is within the margin. Agreement between methods doesn't show that they're right.", "quantities": [{"quantity": "the lattice's mean linear strain over the dopants' density, in Å³", "methods_and_checks": ["r²SCAN in VASP 6.6.1 (our patched build): the stress of an ordered supercell, relaxed at the undoped lattice, over the host's stiffness. Against measured lattices, for 17 dopants in Si, Ge, diamond, GaAs, GaSb and two oxides, the median error in the strain over the dopants' density was 0.25 Å³, or 9%, with every sign right, which passed our check. In those oxides, Nb's in SrTiO₃ was 1% too large, and Sn's in In₂O₃ 37% too small. It has no layered host."], "members": [{"member": "1.56% of the B sites (1.3×10²¹ cm⁻³)", "note": "In HSE06, r²SCAN, TASK and LAK it has a moment. In HSE06, r²SCAN, TASK and LAK its carriers are neither clearly free nor clearly bound. In HSE06, r²SCAN, TASK and LAK a band edge isn't well defined.", "r²SCAN": 3.36}, {"member": "3.12% of the B sites (2.7×10²¹ cm⁻³)", "note": "In HSE06, r²SCAN, TASK and LAK it has a moment. In HSE06, r²SCAN, TASK and LAK its carriers are neither clearly free nor clearly bound. In HSE06, r²SCAN, TASK and LAK a band edge isn't well defined.", "r²SCAN": 3.35}, {"member": "6.25% of the B sites (5.3×10²¹ cm⁻³)", "note": "In HSE06 its effect on the Fermi level is uncertain. In HSE06 it mixes so much with the band that its mass is rough.", "r²SCAN": 3.35}]}]}